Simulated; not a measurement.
{"formula": "Ta2Nb5Pt", "space_group": "I4/mmm", "property": "optical response and colour of a metal", "method": {"name": "r²SCAN", "program": "dft", "known_error": "In our tests on 21 metals, its reflectance near 633 nm missed the measured one by 4 percentage points in the median, but by 19 to 28 in copper, TiN and AuAl₂, and in an earlier test by 38 in VN."}, "notes": ["The spectrum is that of independent particles, without local fields or spin–orbit coupling. The free electrons' damping isn't calculated, but taken as 0.1 eV. The transitions between bands are smeared by 0.1 eV, and their lifetimes, which would smooth peaks and dips, are left out.", "A reflectance is a flat surface's at normal incidence, and the colour is that of its mirror reflection in daylight. They and ε are means over polarisations. The film is free-standing and has that mean ε, and the sunlight is AM1.5G. The sphere is far smaller than the wavelength, and a value for a range is a mean over photon energy.", "The lowest plasmon is taken as the first energy at which ε₁ rises through zero with an ε₂ under 2, or under 5 if that zero is sharp. The strongest peak of energy loss can lie far higher. Over 8 eV ε₁ often grazes zero, so the plasmon can be many eV wide, and another zero could have counted. Its energy hasn't been tested against measurement."], "structure": {"cell": {"a": 4.612, "c": 13.196}, "sites": [["Ta", "4e", 0, 0, 0.2462], ["Nb", "2a", 0, 0, 0], ["Nb", "8g", 0, 0.5, 0.1248], ["Pt", "2b", 0, 0, 0.5]], "relaxed_in": "r²SCAN", "starting_structure": "a calculated one from the Alexandria database"}, "values": {"unscreened_plasma_energy_of_free_electrons_eV": 5.25, "least_unscreened_plasma_energy_over_polarisations_eV": 4.41, "polarisation_of_plasmon_and_onset": "across c", "lowest_plasmon_eV": 14.09, "interband_onset_eV": null, "reflectance_percent": {"450 nm": 60, "550 nm": 64, "633 nm": 67, "650 nm": 67}, "permittivity_at_633_nm": {"ε1": -11, "ε2": 29}, "interband_ε2": {"0.5 eV": 94, "0.75 eV": 84, "1 eV": 69, "1.25 eV": 50, "1.5 eV": 39, "2 eV": 28, "3 eV": 14, "5 eV": 14}, "plasmonic_quality_−ε1/ε2_at_633_nm": 0.37, "colour_CIELAB": {"L*": 84, "a*": 1, "b*": 4, "C*": 4}, "sunlight_absorbed_by_an_opaque_piece_percent": 31, "daylight_through_a_10_nm_film_percent": 17, "width_of_hyperbolic_range_eV": 0.0, "absorption_of_a_small_sphere_in_water_um2_per_um3": {"400 to 700 nm": 13, "700 to 1350 nm": 3.0}, "mean_interband_ε2_from_800_to_2500_nm": 65}, "ground_state": {"method": "r²SCAN", "program": "dft", "energy_above_hull_meV_per_atom": 34, "magnetic_order": "none"}, "notes_on_the_results": {"notes": ["The free electrons' plasma energy is 5.25 eV (5.6 across c and 4.4 along c). The plasmon is given for light polarised across c, where the crystal conducts best. With the transitions between bands, the lowest plasmon lies at 14.09 eV, where that polarisation's ε₁ rises through zero and ε₂, with the free electrons' part, is 1.8.", "Up to 8 eV, the mean ε₂ of the transitions between bands has a local peak of 18 at 4.6 eV. For light polarised across c, the ε₂ of the transitions between bands is already over 1 at 0.3 eV, the lowest energy that is looked at, so no onset is given. A clear window, in which it stays under 1 just above the plasmon, is looked for only where the plasmon lies under 5 eV.", "At 633 nm, depending on the polarisation, it reflects 66% across c and 69% along c, a contrast of 3 points.", "The absorption of a small sphere of it in water has no strong, clear peak between 0.5 and 5 eV, but rises to 37 μm² per μm³ by 5 eV. The sphere's plasmon needs ε₁ near −3.5 and a small ε₂.", "From 4.11 eV to 4.65 eV, ε₁ is negative for one polarisation and positive for another. But to count as hyperbolic it has to be larger in size than ε₂ in both, and no such range is 0.05 eV wide. Within that stretch it comes nearest at 4.52 eV, where ε is −1.1 + 17i across c and 0.84 + 16i along c."]}, "run_times": {"this_property": ["r²SCAN single point with independent-particle optics (8 atoms, 512 k-points, 138 bands, k·p interpolation between the k-points): 90 s on 4 vCPUs (AMD EPYC)."]}}